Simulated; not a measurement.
{"formula": "LaH3", "space_group": "Fm-3m", "property": "shifts of the vibrations at Γ with pressure", "method": {"name": "harmonic modes at Γ, from force constants by perturbation theory in r²SCAN, in cells with 1% less and more volume, with the shape and atoms relaxed", "program": "The DFT code, with our own scripts for the modes and their slopes", "known_error": "In our tests on 14 insulators without moments, half of 62 measured slopes, all under 10 cm⁻¹ per GPa, were met within 0.4, and nine in ten within 1.1."}, "notes": ["A Grüneisen parameter is −d ln ν/d ln V, and a slope is that times the frequency over the bulk modulus, both at zero pressure and 0 K.", "Polar modes are taken at their transverse frequencies.", "In our tests, two codes' Grüneisen parameters differed by up to 0.15 for lines above 170 cm⁻¹, and mostly by up to 0.4 for those from 90 to 150, and none under 90 was compared."], "caution": "Some of these results are doubtful; see the notes after them.", "values": {"highest_mode_slope_cm-1_per_GPa": 11.9, "highest_mode_gruneisen_parameter": 1.0, "least_gruneisen_parameter_of_modes_from_50_cm-1": 1.0, "modes": [{"frequency_cm-1": 271, "symmetry": "T1u", "allowed_in": "infrared", "gruneisen_parameter": 7.88, "slope_cm-1_per_GPa": 26.3, "kinetic_energy_and_motion": "H 98%; stretches La–H"}, {"frequency_cm-1": 917, "symmetry": "T2g", "allowed_in": "Raman", "gruneisen_parameter": 1.0, "slope_cm-1_per_GPa": 11.3, "kinetic_energy_and_motion": "H 100%"}, {"frequency_cm-1": 964, "symmetry": "T1u", "allowed_in": "infrared", "gruneisen_parameter": 1.0, "slope_cm-1_per_GPa": 11.9, "kinetic_energy_and_motion": "H 100%"}], "bulk_modulus_GPa": 81}, "measured": ["Measured: bulk modulus 90 GPa."], "structure": {"cell": {"a": 5.572}, "sites": [["La", "4a", 0, 0, 0], ["H", "4b", 0.5, 0.5, 0.5], ["H", "8c", 0.25, 0.25, 0.25]], "relaxed_in": "r²SCAN", "starting_structure": "a calculated one from the Materials Project"}, "ground_state": {"method": "r²SCAN", "program": "dft", "energy_above_hull_meV_per_atom": 0, "magnetic_order": "none"}, "notes_on_the_results": {"notes": ["Its harmonic spectrum, by frozen waves, has a mode of 185i cm⁻¹ at L, so the crystal may distort at 0 K, and all of this is for the undistorted structure.", "The remaining notes are on the crystal's structure and ground state.", "In r²SCAN, a gap as narrow as this crystal's is often half the real one, or less."]}, "run_times": {"this_property": ["r²SCAN relaxation in a fixed cell, 3 runs (4 atoms, 1,024 k-points, 1 step): 5 s each on 4 vCPUs (AMD EPYC), summing to 15 s.", "r²SCAN DFPT Γ-point phonons with their ground state, 3 runs (4 atoms, 1,024 k-points): 10 to 12 s each on 4 vCPUs (Intel Xeon), summing to 33 s.", "Together these used 3.2 vCPU-minutes."]}}